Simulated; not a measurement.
{"material": "amorphous Hf₉₁Sc₉ oxynitride with 7% N", "nominal_atomic_percent": {"Hf": 31.5, "N": 4.58, "O": 60.81, "Sc": 3.12}, "how_its_cells_were_made": "The learned potential PET-MAD-S 1.6 cooled 6 melts of about 101 atoms (starting temperature 4000 to 4500 K) at 88 to 290 K/ps, with its pressure corrected to DFT's, to 45% of their starting temperature, and then to 300 K in a few ps. VASP, in r²SCAN+rVV10 without spin, then relaxed each glass's atoms and volume at 0 K. Springs kept the hot anions from pairing. So fast a quench leaves more disorder than a real glass has, and the composition may really crystallise or unmix.", "cell": "Number 1 of 6. One cell's values scatter about the glass's.", "atoms_in_the_cell": {"Hf": 32, "N": 5, "O": 61, "Sc": 3}, "structure": {"method": "A learned potential's quench, last relaxed in r²SCAN+rVV10 by our DFT code.", "cubic_cell_side_angstrom": 10.813, "positions_angstrom": {"Hf": [[5.67, 9.1, 6.68], [9.23, 4.08, 6.39], [1.98, 7.16, 10.38], [6.33, 4.15, 2.34], [7.33, 9.35, 3.72], [9.42, 7.53, 5.71], [3.41, 2.48, 5.47], [1.47, 4.59, 7.46], [8.86, 0.48, 6.55], [6.79, 10.35, 9.27], [6.31, 7.38, 0.96], [9.61, 6.34, 1.68], [6.22, 5.97, 5.43], [9.39, 3.17, 2.43], [7.0, 1.03, 1.26], [3.6, 6.77, 2.41], [1.29, 4.31, 0.28], [1.61, 10.01, 1.09], [0.69, 8.1, 3.4], [10.49, 9.25, 8.45], [4.17, 10.55, 3.4], [6.6, 2.17, 4.79], [1.59, 10.19, 5.54], [6.14, 3.12, 8.09], [5.16, 6.44, 8.49], [9.02, 2.4, 9.49], [4.02, 1.83, 0.08], [3.08, 7.31, 5.48], [1.12, 1.64, 8.45], [2.98, 9.62, 8.65], [8.95, 9.32, 0.54], [8.14, 6.97, 9.01]], "N": [[2.28, 2.73, 7.18], [2.68, 0.79, 4.66], [6.59, 7.88, 8.18], [6.23, 4.19, 4.36], [3.08, 0.47, 1.72]], "O": [[7.26, 1.58, 8.73], [4.68, 8.25, 1.74], [2.57, 3.0, 1.07], [8.18, 4.92, 2.06], [4.56, 6.59, 4.22], [10.76, 1.71, 2.47], [5.29, 5.71, 1.79], [9.57, 9.38, 6.7], [8.51, 10.49, 2.17], [9.71, 7.17, 7.79], [8.13, 4.04, 8.53], [7.18, 10.37, 7.18], [2.65, 0.83, 9.57], [6.35, 6.09, 10.05], [10.21, 8.28, 1.76], [1.99, 6.43, 3.78], [0.17, 6.17, 0.15], [4.87, 7.2, 6.52], [0.03, 9.94, 10.55], [6.06, 10.59, 2.53], [5.54, 2.6, 1.33], [10.53, 3.28, 7.76], [7.3, 7.95, 5.33], [2.26, 3.49, 4.12], [8.3, 0.39, 10.56], [2.75, 9.15, 10.57], [8.04, 2.43, 6.31], [7.96, 0.38, 4.69], [2.78, 5.61, 6.46], [9.44, 8.99, 4.18], [0.11, 5.28, 6.07], [8.68, 9.0, 9.29], [3.64, 7.44, 9.14], [4.73, 3.08, 9.43], [0.83, 8.16, 5.48], [3.23, 9.13, 6.59], [8.54, 2.73, 0.58], [5.29, 2.29, 6.46], [8.23, 5.76, 6.0], [5.82, 4.96, 7.19], [0.83, 10.13, 3.11], [5.5, 9.67, 4.77], [10.15, 6.51, 3.74], [0.34, 2.71, 10.12], [1.88, 8.0, 1.65], [6.83, 9.14, 0.15], [1.28, 8.14, 8.7], [9.93, 0.79, 8.34], [4.87, 1.65, 3.98], [7.52, 7.74, 2.49], [4.91, 10.08, 8.37], [5.6, 0.58, 10.62], [1.83, 5.18, 9.31], [8.48, 7.16, 0.2], [2.77, 5.72, 0.84], [9.75, 3.62, 4.42], [0.1, 4.52, 2.04], [1.34, 10.52, 7.62], [2.85, 8.91, 4.02], [7.58, 2.32, 2.93], [10.65, 0.57, 5.45]], "Sc": [[9.9, 0.17, 3.61], [1.96, 1.94, 2.78], [0.69, 4.87, 4.17]]}}, "density": {"method": "The volume that VASP's r²SCAN+rVV10 gave after the learned potential's quench.", "known_error": "It was 4% from the measured density (root mean square) in 45 oxide glasses and dense films.", "g_per_cm3": 9.05}, "thermal_conductivity": {"method": "Calculated by the harmonic theory of Allen and Feldman, in r²SCAN+rVV10 without spin, by our plane-wave PAW DFT code. That relaxed the cell's atoms again at its volume, to 0.003 eV/Å, and found its force constants by perturbation theory, at 500 eV and Γ. They were interpolated to 4×4×4 wavevectors, with the long-ranged forces of the Born charges. A mode's diffusivity sums its couplings to the others by the heat flux, and we gave that sum's delta function a Gaussian's standard deviation of 1.1 meV, which is four spacings of the lower half of the modes. The modes have Bose–Einstein statistics, and the structure is frozen at every temperature. Anharmonicity, the long free paths of sound waves, any electrons' heat and a film's interfaces are left out.", "known_error": "It usually reads low, and it failed its check on films. For about 55 bulk oxide glasses at room temperature, it gave a median 0.8 of the measured value, and 0.65 to 1.1 for eight in ten. About a quarter of those were measured as diffusivities, which we multiplied by our own heat capacities. For 19 oxide and nitride films the median was 0.8 too, but that range was 0.5 to 1.6, and it predicted the changes between one laboratory's films no better than assuming none. In–Zn and In–Ga–Zn oxides read 0.45 to 0.75, and no oxide of Hf or Zr could be checked. Other temperatures are nearly unchecked, and the cold values can be much lower still, as Si₃N₄'s was at 100 K.", "at_300_k_w_per_m_k": 0.826, "along_x_y_and_z_at_300_k_w_per_m_k": [0.859, 0.775, 0.845], "by_temperature_w_per_m_k": {"100 K": 0.397, "150 K": 0.554, "200 K": 0.675, "250 K": 0.763, "300 K": 0.826, "400 K": 0.905, "500 K": 0.949, "600 K": 0.976}}, "dielectric_response": {"method": "Perturbation theory in r²SCAN+rVV10 by our DFT code, on a shifted 2×2×2 mesh, with the ions' part from the harmonic modes at Γ. One soft mode can dominate that part in a cell.", "known_error": "These weren't themselves checked against measurements. In 356 oxide cells both constants were a median 2% above those of a method in VASP, whose static constant erred by about 25% against measured oxides. That one was 1.6 to 1.8 times too high for five of nine films with much La or Zr, and only 0.4 to 0.6 of the four highest measured constants, those of Nb₂O₅, SrTa₂O₆, LaLuO₃ and a bismuth borate.", "electronic_dielectric_constant": 4.57, "static_dielectric_constant": 19.0, "mean_born_charges_e": {"Hf": 4.96, "N": -3.03, "O": -2.54, "Sc": 3.74}}, "notes_on_the_results": {"remarks": ["2 of the 6 melts showed Bragg peaks at first, and ended amorphous only when cooled again, faster."]}, "run_times": ["r²SCAN+rVV10 relaxation, perturbation theory with a field and Allen–Feldman sums in our DFT code (101 atoms): 888 s on 16 vCPUs (AMD EPYC)."]}